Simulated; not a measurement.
{"formula": "CaPt4Au", "space_group": "F-43m", "property": "surface energy and work function", "of": {"face": "(1 0 0)", "termination": "half a plane of Ca, with 2 Pt at 0.94 Å beneath it as cut"}, "method": {"name": "r²SCAN on a slab", "program": "dft", "known_error": "In our r²SCAN tests, work functions were 0.2 eV too low on average and up to 0.7 (37 faces of 16 crystals), and five elements' mean surface energies within 21% of measurement; compounds' are untested."}, "notes": ["The surface stress is rough: in our test on one face of a metal, it went from 0.8 to 1.9 N/m with the mesh and the thickness.", "The cut leaves half of one plane on each side, and a face that ends in a whole plane can have very different values.", "The cut breaks 21.2 Ca–Pt (3.12 Å), 14.1 Pt–Au (3.12 Å), 14.1 Pt–Pt (2.66 Å) and 7.1 Ca–Au (3.26 Å) bonds per nm², for the two new faces together.", "The slab is bare and stoichiometric. A learned potential (PET-OMat) chose its cut and starting positions, from which r²SCAN relaxed it, with its middle held. A reconstruction may have been missed, and no other thickness was tried.", "The values leave out spin–orbit coupling."], "caution": "The crystal's structure or ground state is in some doubt; see the notes after the results.", "structure": {"cell": {"a": 7.528}, "sites": [["Ca", "4a", 0, 0, 0], ["Pt", "16e", 0.6247, 0.6247, 0.6247], ["Au", "4c", 0.25, 0.25, 0.25]], "relaxed_in": "r²SCAN", "starting_structure": "a calculated one from the Alexandria database", "slab": {"atoms": 48, "thickness_A": 15.1, "surface_cell": {"a": 7.53, "b": 7.53, "gamma": 90.0}}}, "values": {"surface_energy_J_per_m2": 1.44, "work_function_eV": 4.16, "tensile_surface_stress_averaged_over_directions_N_per_m": 2.7, "outer_atoms_move_out_from_slab_middle_A": {"Ca": -0.21}}, "ground_state": {"method": "r²SCAN", "program": "dft", "energy_above_hull_meV_per_atom": 41, "magnetic_order": "none"}, "notes_on_the_results": {"notes": ["Another cut of this face gives 1.5 J/m², as the mean of its two sides.", "Another cut of this face gives 1.45 J/m².", "The remaining notes are on the crystal's structure and ground state.", "Spin–orbit coupling takes the ground state's density of states at the Fermi level from 0.94 to 0.74 per eV per atom. So large a change may come from a sharp peak, and is then unreliable."]}, "run_times": {"this_property": ["The learned potential PET-OMat, first guess at the structure, which DFT may not use (6 atoms): 7 s on 4 vCPUs (AMD EPYC).", "The learned potential PET-OMat, screening and relaxations of candidate slabs, 3 runs (at most 112 atoms): from 80 s (1 face) to 3.7 min (7 faces) on 16 vCPUs (AMD EPYC), summing to 6.7 min.", "r²SCAN relaxation in a fixed cell, 6 runs (cell with vacuum): from 38 s (24 atoms, 49 k-points, 5 steps) to 3.0 min (30 atoms, 35 k-points, 5 steps) on 16 vCPUs (Intel Xeon), summing to 7.2 min.", "r²SCAN single point, 7 runs: from 37 s (24 atoms, 121 k-points, cell with vacuum) to 2.1 min (30 atoms, 88 k-points, cell with vacuum) on 16 vCPUs (Intel Xeon), summing to 10 min.", "r²SCAN single point, 3 runs (6 atoms): from 1.8 min (1,815 k-points) to 5.5 min (2,200 k-points) on 4 vCPUs (Intel Xeon), summing to 10 min.", "Together these used 7.2 vCPU-hours.", "These runs were for 6 cuts of its faces together."]}}